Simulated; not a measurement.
{"formula": "V3SnN", "space_group": "Cmcm", "property": "Bader charges", "method": {"name": "r²SCAN, with Bader's analysis of the density", "program": "our DFT code", "known_error": "In our tests on over 100 crystals, our DFT code's and VASP's mean charges of an element differed by 0.01 e in the median, and by about 0.3 e at most, in perchlorates, where our DFT code's match a calculation with all the electrons."}, "notes": ["Sites are numbered by element in the order of the structure's list, and are given only where an element's atoms differ by 0.05 e or more.", "A Bader charge is not an oxidation state: in a salt it's usually smaller, and in an alloy it also counts how the atoms share the space.", "Our own script averages the atoms' charges, and gives any maximum of the density on a bond between two like atoms of a non-metal or metalloid to those atoms.", "Electrons between the atoms, as in an electride, count as an atom's unless the density has a maximum there.", "The values leave out spin–orbit coupling.", "The remaining notes are on the crystal's structure and ground state.", "r²SCAN can give a metal moments that are too large, or that the real one lacks, and can choose the wrong order."], "structure": {"cell": {"a": 3.087, "b": 11.343, "c": 7.873}, "sites": [["V", "4c", 0, 0.03, 0.25], ["V", "8f", 0, 0.3922, 0.0488], ["Sn", "4c", 0, 0.7388, 0.25], ["N", "4a", 0, 0, 0]], "relaxed_in": "r²SCAN", "starting_structure": "a calculated one from the Open Quantum Materials Database"}, "values": {"mean_charges_e": {"V": 0.94, "Sn": -1.01, "N": -1.82}, "charges_of_unlike_sites_e": {"V1": 0.89, "V2": 0.97}, "mean_basin_volumes_Å3": {"V": 11.2, "Sn": 25.0, "N": 10.3}}, "ground_state": {"method": "r²SCAN", "program": "our DFT code", "energy_above_hull_meV_per_atom": 104, "magnetic_order": "antiferromagnetic"}, "run_times": {"this_property": ["Our DFT code, r²SCAN single point with Bader charges (20 atoms, 400 k-points, spin-polarised): 65 s on 16 vCPUs (AMD EPYC)."]}}